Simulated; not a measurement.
{"formula": "Pt2CuSn4", "space_group": "R-3m", "property": "plasma frequency and Fermi velocity", "method": {"name": "r²SCAN", "program": "The DFT code and BoltzTraP2 26.3.1", "known_error": "In our tests on 28 metals, its plasma frequencies missed the measured ones by 13% in the median and were mostly too high, most of all in the magnets Fe and FeSn, at 1.7 and 2.6 times the measured."}, "notes": ["BoltzTraP2 interpolated the bands from 144 irreducible k-points. The sums over the Fermi surface are at 300 K, without spin–orbit coupling. The plasma frequency is Drude's, unscreened. All electrons are taken to have one mean free path λ, which isn't calculated. Correlations that make electrons heavier are left out."], "structure": {"cell": {"a": 4.339, "c": 26.901}, "sites": [["Pt", "6c", 0, 0, 0.0958], ["Cu", "3a", 0, 0, 0], ["Sn", "6c", 0, 0, 0.2014], ["Sn", "6c", 0, 0, 0.3802]], "relaxed_in": "r²SCAN", "starting_structure": "a calculated one from the Alexandria database"}, "values": {"plasma_frequency_eV": 5.8, "rms_fermi_velocity_1e5_m_per_s": 8.87, "resistivity_times_mean_free_path_1e-16_ohm_m2": 13.4, "lowest_plasma_frequency_eV": 4.38, "highest_plasma_frequency_eV": 6.39, "resistivity_times_mean_free_path_along_best_axis_1e-16_ohm_m2": 11.0, "resistivity_times_mean_free_path_along_worst_axis_1e-16_ohm_m2": 23.7}, "ground_state": {"method": "r²SCAN", "program": "dft", "energy_above_hull_meV_per_atom": 12, "magnetic_order": "none"}, "notes_on_the_results": {"notes": ["The plasma frequency is 6.39 eV in the ab plane and 4.38 along c, with a root mean square of 5.80. On their own k-mesh, these sums have 0.34 states per eV and atom at the Fermi level.", "The resistivity times λ is 11.0 × 10⁻¹⁶ Ω m² in the ab plane and 23.7 along c, with a harmonic mean of 13.4."]}, "run_times": {"this_property": ["r²SCAN single point with band energies, 2 runs (7 atoms, 392 k-points): 22 s (bands at 66 k-points) and 22 s (bands at 144 k-points) on 4 vCPUs (AMD EPYC).", "r²SCAN single point with band energies (7 atoms, 392 k-points, bands at 320 k-points): 11 s on 16 vCPUs (AMD EPYC).", "BoltzTraP2, band interpolation and Boltzmann transport, 2 runs (7 atoms, 6 bands): 12 s (66 irreducible k-points) and 12 s (144 irreducible k-points) on 4 vCPUs (Intel Xeon).", "Together these used 7.5 vCPU-minutes."]}}